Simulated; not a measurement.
{"formula": "Sc4RhZn2Ga", "space_group": "R-3m", "property": "relaxed structure and formation energy", "method": {"name": "r²SCAN", "program": "dft", "known_error": "On alloys and other crystals with few anions or none in our tests, it missed measured formation enthalpies by 0.05 eV per atom and volumes by 1.5% on average. Its competing phases and elements may have used any of our builds. Put on one zero, their energies agreed within 0.13 meV per atom in nine of ten, but about one magnetic run in fifty ended in another state."}, "notes": ["A learned potential took the relaxation's first steps, and DFT finished it. No distortion of lower symmetry was looked for, except any that an order of spins or orbitals brings, so the crystal may be unstable against one.", "The hull is built from a list of measured and predicted phases of these elements, in the same method. Most of those were relaxed by a learned potential and then loosely by DFT, which in a few left the potential's cell as it was.", "In our tests the cohesive energies of 22 transition metals missed by 0.4 eV per atom on average, and a compound carries its elements' errors in proportion.", "The states at the Fermi level are averaged over about 0.1 eV.", "A label such as Sc1 counts that element's sites, in the structure's order.", "The formation energy is relative to hcp Sc (ferromagnetic in r²SCAN, unlike the real metal; the moments lower that metal by about 40 meV per Sc atom), fcc Rh, hcp Zn and α-Ga.", "Our list of phases has no other structure of this formula, so none was compared."], "structure": {"cell": {"a": 4.668, "c": 22.839}, "sites": [["Sc", "6c", 0, 0, 0.1222], ["Sc", "6c", 0, 0, 0.3727], ["Rh", "3a", 0, 0, 0], ["Zn", "6c", 0, 0, 0.2497], ["Ga", "3b", 0, 0, 0.5]], "relaxed_in": "r²SCAN", "before_relaxation": {"source": "a calculated one from the Alexandria database", "space_group": "R-3m", "cell": {"a": 4.69, "c": 22.989}, "sites": [["Sc", "6c", 0, 0, 0.1223], ["Sc", "6c", 0, 0, 0.3727], ["Rh", "3a", 0, 0, 0], ["Zn", "6c", 0, 0, 0.2491], ["Ga", "3b", 0, 0, 0.5]]}}, "values": {"formation_energy_eV_per_atom": -0.645, "energy_above_hull_meV_per_atom": 5, "cohesive_energy_eV_per_atom": 4.06, "band_gap_eV": 0.0, "states_at_fermi_level_per_eV_per_atom": 0.55, "unenhanced_sommerfeld_coefficient_mJ_per_K2_per_mol_of_atoms": 1.29, "density_g_per_cm3": 5.58, "volume_Å3_per_atom": 17.96, "magnetic_order": "none", "dimensions_of_bonding": 3, "is_polar": false, "nearest_neighbours_Å": {"Sc–Rh": 2.79, "Sc–Zn": 2.81, "Sc–Ga": 2.88}, "neighbours": {"Sc1": "1 Rh at 2.79 Å, 4 Zn (3 at 2.84 and 1 at 2.91 Å), 3 Ga at 2.88 Å and 6 Sc (3 at 3.29 and 3 at 3.38 Å)", "Sc2": "4 Zn (1 at 2.81 and 3 at 2.88 Å), 3 Rh at 2.84 Å, 1 Ga at 2.91 Å and 6 Sc (3 at 3.24 and 3 at 3.29 Å)", "Rh": "8 Sc (2 at 2.79 and 6 at 2.84 Å) and 6 Zn at 3.30 Å", "Zn": "8 Sc at 2.81 to 2.91 Å, 3 Ga at 3.30 Å and 3 Rh at 3.30 Å", "Ga": "8 Sc (6 at 2.88 and 2 at 2.91 Å) and 6 Zn at 3.30 Å"}, "lowest_mixture_of_other_formulas": [{"formula": "Sc3Zn2Ga", "space_group": "P-3m1", "share_of_atoms": 0.637, "formation_energy_eV_per_atom": -0.509, "structure_is_from": "Alexandria"}, {"formula": "Sc5Rh4Zn", "space_group": "P4/mmm", "share_of_atoms": 0.312, "formation_energy_eV_per_atom": -0.94, "structure_is_from": "OQMD"}, {"formula": "Sc3Ga2", "space_group": "I4/mcm", "share_of_atoms": 0.031, "formation_energy_eV_per_atom": -0.643, "structure_is_from": "the Materials Project"}, {"formula": "ScZnGa", "space_group": "P6_3mc", "share_of_atoms": 0.019, "formation_energy_eV_per_atom": -0.617, "structure_is_from": "our own calculations"}], "energy_above_that_mixture_meV_per_atom": 5}, "notes_on_the_results": {"notes": ["No lower state came from starting with parallel or opposed spins."]}, "run_times": {"relaxation_and_ground_state": ["The learned potential PET-MAD, first guess at the structure, which DFT may not use (8 atoms): 18 s on 4 vCPUs (AMD EPYC).", "r²SCAN single point, 11 runs: from 8 s (8 atoms, 256 k-points, light settings) to 26 s (16 atoms, 128 k-points, spin-polarised, light settings) on 4 vCPUs (AMD EPYC), summing to 2.9 min.", "r²SCAN relaxation (8 atoms, 256 k-points, 5 steps): 19 s on 4 vCPUs (AMD EPYC).", "r²SCAN single point with band energies (8 atoms, 338 k-points, bands at 154 k-points): 18 s on 4 vCPUs (AMD EPYC).", "Together these used 15 vCPU-minutes."]}}